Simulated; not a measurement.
{"formula": "MnAu4Al2", "space_group": "I4/mmm", "property": "relaxed structure and formation energy", "method": {"name": "r²SCAN", "program": "our DFT code", "known_error": "On magnetic metals in our tests, it missed measured formation enthalpies by 0.08 eV per atom and volumes by 2% on average. Its competing phases and elements may have used any of our builds. Put on one zero, their energies agreed within 0.13 meV per atom in nine of ten, but about one magnetic run in fifty ended in another state."}, "notes": ["A learned potential took the relaxation's first steps, and DFT finished it. No distortion of lower symmetry was looked for, except any that an order of spins or orbitals brings, so the crystal may be unstable against one.", "The values with spin–orbit coupling rest on a further run, with no atom moved and the spins started along c. All the others leave it out. In our tests on six compounds, our DFT code and VASP differed by 0.01 eV per atom on average in the coupling's effect on the formation energy.", "The hull is built from a list of measured and predicted phases of these elements, in the same method. Most of those were relaxed by a learned potential and then loosely by DFT, which in a few left the potential's cell as it was.", "In our tests the cohesive energies of 22 transition metals missed by 0.4 eV per atom on average, and a compound carries its elements' errors in proportion.", "The states at the Fermi level are averaged over about 0.1 eV.", "The formation energy is relative to antiferromagnetic δ-Mn (lower in r²SCAN than its usual form), fcc Au and fcc Al.", "Our list of phases has no other structure of this formula, so none was compared.", "r²SCAN can give a metal moments that are too large, or that the real one lacks, and can choose the wrong order."], "values": {"formation_energy_eV_per_atom": -0.313, "energy_above_hull_meV_per_atom": 51, "cohesive_energy_eV_per_atom": 3.76, "band_gap_eV": 0.0, "states_at_fermi_level_per_eV_per_atom": 0.3, "unenhanced_sommerfeld_coefficient_mJ_per_K2_per_mol_of_atoms": 0.7, "density_g_per_cm3": 12.23, "volume_Å3_per_atom": 17.4, "magnetic_order": "antiferromagnetic", "kind_of_order_is_decided_in_this_method": true, "net_moment_μB_per_formula_unit": 0.0, "formation_energy_with_spin_orbit_eV_per_atom": -0.326, "band_gap_with_spin_orbit_eV": 0.0, "states_at_fermi_level_with_spin_orbit_per_eV_per_atom": 0.31, "dimensions_of_bonding": 3, "is_polar": false, "nearest_neighbours_Å": {"Au–Al": 2.7, "Mn–Au": 2.7}, "neighbours": {"Mn": "8 Au at 2.70 Å and 4 Al at 3.13 Å [distorted cuboctahedron]", "Au": "2 Mn at 2.70 Å, 4 Al at 2.70 Å and 6 Au (2 at 3.10 and 4 at 3.13 Å)", "Al": "8 Au at 2.70 Å, 2 Al at 3.10 Å and 2 Mn at 3.13 Å [distorted cuboctahedron]"}, "lowest_mixture_of_other_formulas": [{"formula": "Au7Al4", "space_group": "P2_1/m", "share_of_atoms": 0.471, "formation_energy_eV_per_atom": -0.349, "structure_is_from": "our own calculations"}, {"formula": "Mn2Au3", "space_group": "I4/mmm", "share_of_atoms": 0.357, "formation_energy_eV_per_atom": -0.326, "structure_is_from": "Alexandria"}, {"formula": "AuAl2", "space_group": "Fm-3m", "share_of_atoms": 0.171, "formation_energy_eV_per_atom": -0.483, "structure_is_from": "the Materials Project"}], "energy_above_that_mixture_meV_per_atom": 51}, "structure": {"cell": {"a": 6.269, "c": 6.197}, "sites": [["Mn", "2a", 0, 0, 0], ["Au", "8f", 0.25, 0.25, 0.25], ["Al", "4c", 0, 0.5, 0]], "relaxed_in": "r²SCAN", "before_relaxation": {"source": "a calculated one from the Alexandria database", "space_group": "I4/mmm", "cell": {"a": 6.015, "c": 6.889}, "sites": [["Mn", "2a", 0, 0, 0], ["Au", "8f", 0.25, 0.25, 0.25], ["Al", "4c", 0, 0.5, 0]]}}, "run_times": {"relaxation_and_ground_state": ["The learned potential PET-OMat, first guess at the structure, which DFT may not use (7 atoms): 9 s on 4 vCPUs (AMD EPYC).", "Our DFT code, r²SCAN single point, 8 runs (spin-polarised): from 9 s (7 atoms, 256 k-points, light settings) to 30 s (14 atoms, 128 k-points, light settings) on 4 vCPUs (Intel Xeon), summing to 2.5 min.", "Our DFT code, r²SCAN single point, 6 runs (spin-polarised): from 6 s (14 atoms, 128 k-points, light settings) to 15 s (28 atoms, 4×4×4 k-mesh, light settings) on 16 vCPUs (AMD EPYC), summing to 67 s.", "Our DFT code, r²SCAN relaxation, 7 runs (spin-polarised): from 8 s (7 atoms, 7×7×7 k-mesh, 2 steps) to 48 s (14 atoms, 360 k-points, 10 steps) on 16 vCPUs (AMD EPYC), summing to 2.5 min.", "Our DFT code, r²SCAN single point with band energies (14 atoms, 360 k-points, bands at 100 k-points, spin-polarised): 26 s on 16 vCPUs (AMD EPYC).", "Our DFT code, r²SCAN single point with density of states (14 atoms, 5×5×5 k-mesh, 10×10×10 k-mesh for the density of states, spin-polarised): 22 s on 16 vCPUs (AMD EPYC).", "Our DFT code, r²SCAN+SOC single point with density of states (14 atoms, 5×5×5 k-mesh, 10×10×10 k-mesh for the density of states): 44 s on 16 vCPUs (AMD EPYC).", "Together these used 93 vCPU-minutes."]}}